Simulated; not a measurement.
{"formula": "Na4AgVCl8", "space_group": "Cmmm", "property": "magnetocrystalline anisotropy and orbital moments", "method": {"name": "r²SCAN with spin–orbit coupling, in the projected form, by second variation", "program": "dft", "known_error": "Our tests hardly cover such a crystal, and so don't give its error. r²SCAN has no unique form for spins that can tilt. On 60 random magnets with small cells, in the DFT code but with older PAW data and coarser k-meshes, the spin–orbit part in its multicollinear form, which we trust less, differed from the projected form's by a median of 21%, and had the other sign for 6. In the projected form, second variation came within 10% of self-consistent runs for 56 of the 58 of those that had both."}, "notes": ["These values belong to the calculated collinear order, which may well not be the real one, and another order would have others.", "In the calculated order, spins are opposed in all of the V–V pairs at 6.67 Å and in none at 7.70 Å. The real crystal's pattern can be another.", "Spin–orbit coupling is added to the collinear state by second variation. In r²SCAN the spin moments within atomic spheres are V ±1.78 μB. This calculation leaves out the U, so its moments and gap differ from the ground state's. Without spin–orbit coupling, and on a rough k-mesh, the gap is about 1.1 eV.", "The anisotropy is for 0 K, and includes the dipolar energy. We haven't tested the orbital moments against measurements.", "The remaining notes are on the crystal's structure and ground state.", "In our tests on five chlorides and bromides, the gap in r²SCAN with a U was up to 1.5 eV too narrow.", "r²SCAN+U+rVV10 can choose the wrong magnetic order, or give one to a crystal that really has none."], "caution": "Some of these results are doubtful; see the notes after them.", "values": {"anisotropy_constant_MJ_per_m3": 0.0072, "anisotropy_energy_meV_per_magnetic_atom": 0.015, "easy_axis": "a", "hard_axis": "b", "direction_is_clear_of_the_known_error": false, "orbital_moments_μB": {"spins along a": {"Ag": 0.006, "V": -0.036}, "spins along c": {"Ag": 0.005, "V": -0.034}}}, "structure": {"cell": {"a": 7.701, "b": 10.896, "c": 7.904}, "sites": [["Na", "8m", 0.25, 0.25, 0.2458], ["Ag", "2a", 0, 0, 0], ["V", "2d", 0, 0, 0.5], ["Cl", "4i", 0, 0.2393, 0], ["Cl", "4j", 0, 0.2255, 0.5], ["Cl", "8o", 0.2212, 0, 0.2885]], "relaxed_in": "r²SCAN+U+rVV10 (U = 1 eV on V)", "starting_structure": "a calculated one, made by putting other elements into a structure from the Materials Project or the Crystallography Open Database and relaxing it with the learned potential PET-OMat"}, "ground_state": {"method": "r²SCAN+U+rVV10", "program": "dft", "energy_above_hull_meV_per_atom": 8, "magnetic_order": "antiferromagnetic", "kind_of_order_is_decided_in_this_method": false}, "notes_on_the_results": {"notes": ["These values may be far off, even in sign, since it is an insulator whose V has 2 of one spin's d orbitals, and none of the other's, over 80% full.", "The easiest direction comes out as a. Spins along c cost 0.0149 meV per magnetic atom more, and along b, the hardest, 0.1944. The barrier between the first two is K = 0.0072 MJ/m³, to within about 0.0002 from the k-points and their smearing. K is less than semilocal functionals usually miss by in an insulator, so which direction is easier isn't settled.", "In meV per magnetic atom, the energy along c less that along a is made of +0.0157 from spin–orbit coupling in second variation and −0.0008 from the dipolar fields between the atoms (without a sample's shape). Half the change in each element's spin–orbit energy is Na +0.0000, Ag +0.0060, V +0.0083, Cl +0.0011. That splits what two elements cause together equally between them, and would add up to the first part if second order were exact.", "Orbital moments are means over a site's atoms, projected on orthogonalised (Löwdin) atomic orbitals, in second variation, and positive where parallel to the atom's spin.", "The dipolar part is summed over the spin density of the run without spin–orbit coupling. It leaves out each atom's field on itself, taking an atom to be all the points that lie nearest to it. With touching spheres as the atoms, it would be −0.0009 meV per magnetic atom, in place of −0.0008.", "In its projected form, r²SCAN sees the spin density only along the direction that is being tested, so a tilt of the spins away from that direction has no exchange field.", "The finest k-mesh has 216 points, with a smearing of 0.05 eV. The directions are compared by their free energies at that smearing. The PAW data and the cutoff, of 462 eV, are the defaults of the DFT code.", "The remaining notes are on the crystal's structure and ground state.", "The magnetic order is undecided, since the lowest states are too close to rank with confidence."]}, "run_times": {"this_property": ["r²SCAN single point (28 atoms, 3×3×3 k-mesh, spin-polarised): 16 s on 8 vCPUs (Intel Xeon).", "NumPy and SciPy, dipolar sum over the spin density: 14 s on 8 vCPUs (Intel Xeon).", "r²SCAN single point with force-theorem magnetic anisotropy, continued from the converged state (28 atoms, 3×3×3 k-mesh, 6×6×6 k-mesh for the non-self-consistent bands, spin-polarised): 3.0 min on 8 vCPUs (Intel Xeon).", "Together these used 28 vCPU-minutes."]}}